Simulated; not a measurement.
{"formula": "Y2RhGa", "space_group": "P2_1/m", "property": "Bader charges", "method": {"name": "r²SCAN, with Bader's analysis of the density", "program": "our DFT code", "known_error": "In our tests on over 100 crystals, our DFT code's and VASP's mean charges of an element differed by 0.01 e in the median, and by about 0.3 e at most, in perchlorates, where our DFT code's match a calculation with all the electrons."}, "notes": ["A Bader charge is not an oxidation state: in a salt it's usually smaller, and in an alloy it also counts how the atoms share the space.", "Our own script averages the atoms' charges, and gives any maximum of the density on a bond between two like atoms of a non-metal or metalloid to those atoms.", "Electrons between the atoms, as in an electride, count as an atom's unless the density has a maximum there."], "values": {"mean_charges_e": {"Y": 1.56, "Rh": -1.98, "Ga": -1.14}, "mean_basin_volumes_Å3": {"Y": 16.9, "Rh": 29.8, "Ga": 26.4}}, "structure": {"cell": {"a": 5.784, "b": 4.34, "c": 7.662, "beta": 110.59}, "sites": [["Y", "2e", 0.1823, 0.25, 0.4162], ["Y", "2e", 0.7246, 0.25, 0.9346], ["Rh", "2e", 0.1533, 0.25, 0.7867], ["Ga", "2e", 0.6281, 0.25, 0.2918]], "relaxed_in": "r²SCAN", "starting_structure": "a calculated one from the Alexandria database"}, "ground_state": {"method": "r²SCAN", "program": "our DFT code", "energy_above_hull_meV_per_atom": 43, "magnetic_order": "none"}, "run_times": {"this_property": ["Our DFT code, r²SCAN single point with Bader charges (8 atoms, 490 k-points): 14 s on 16 vCPUs (AMD EPYC)."]}}